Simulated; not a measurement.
{"formula": "K3Tl3ZnF8", "space_group": "R-3m", "property": "effective masses", "method": {"name": "r²SCAN without spin–orbit coupling or phonons, as the bare bands' conductivity masses, averaged over each edge's carriers at 300 K", "program": "The DFT code and BoltzTraP2 26.3.1"}, "notes": ["A carrier's mass is the harmonic mean over directions.", "The distance to the next band is the least at one k-point, among the states within 0.1 eV of the edge.", "A density-of-states mass gives the effective density of states at 300 K, and can lie under the conductivity mass where a band isn't parabolic.", "Spin–orbit coupling on its heavy atoms can change the masses markedly.", "Coordinates of k are in the reciprocal axes of the conventional cell.", "The remaining notes are on the crystal's structure and ground state.", "Without spin–orbit coupling, the gap in r²SCAN of a halide of Tl or Pb is typically about 10% too narrow.", "With spin–orbit coupling a gap in r²SCAN is usually too narrow, so it needn't be nearer the real one than the gap without."], "caution": "Some of these results are doubtful; see the notes after them.", "values": {"electron_mass_mₑ": 1.2, "electron_masses_by_direction_mₑ": {"in the ab plane": 0.8, "along c": 10}, "electron_density_of_states_mass_mₑ": 3.7, "effective_density_of_conduction_states_at_300_K_per_cm3": 1.8e+20, "conduction_bottom_at": "zone-boundary point k = (0.5, 0, 0.5)", "distance_to_the_next_conduction_band_eV": 0.25, "hole_mass_mₑ": 13, "hole_masses_by_direction_mₑ": {"in the ab plane": 13, "along c": 12}, "hole_density_of_states_mass_mₑ": 11, "effective_density_of_valence_states_at_300_K_per_cm3": 8.9e+20, "valence_top_at": "zone-boundary point k = (0, 0, 1.5)", "distance_to_the_next_valence_band_eV": 0.0}, "structure": {"cell": {"a": 7.429, "c": 18.878}, "sites": [["K", "9d", 0.5, 0, 0.5], ["Tl", "9e", 0.5, 0, 0], ["Zn", "3b", 0, 0, 0.5], ["F", "6c", 0, 0, 0.2436], ["F", "18h", 0.1322, 0.8678, 0.5626]], "relaxed_in": "r²SCAN", "starting_structure": "a calculated one from the Alexandria database"}, "ground_state": {"method": "r²SCAN", "program": "dft", "energy_above_hull_meV_per_atom": 59, "magnetic_order": "none"}, "notes_on_the_results": {"notes": ["Two bands meet at the valence top, to within 5 meV."], "on_the_method": {"known_error": "We have no test on bands as narrow as its holes', whose masses depend strongly on the functional, and whose real carriers often hop as small polarons."}}, "run_times": {"this_property": ["r²SCAN single point with band energies (15 atoms, 3×3×3 k-mesh, bands at 32 k-points): 18 s on 4 vCPUs (Intel Xeon).", "r²SCAN single point with band energies, 4 runs (15 atoms, 3×3×3 k-mesh): from 8 s (bands at 197 k-points) to 39 s (bands at 320 k-points) on 16 vCPUs (Intel Xeon), summing to 1.9 min.", "BoltzTraP2, band interpolation and Boltzmann transport (15 atoms, 6 bands, 449 irreducible k-points): 7 s on 4 vCPUs (AMD EPYC).", "Together these used 32 vCPU-minutes."]}}